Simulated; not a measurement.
{"formula": "CaYb2O4", "space_group": "Pnma", "property": "band gap", "method": {"name": "HSE06, without phonons or spin–orbit coupling", "program": "dft", "known_error": "We have no test on such magnets, and in our tests on 44 magnetic insulators of 3d metals HSE06 missed the measured gap by 0.7 eV on average."}, "notes": ["The least direct gap is taken within one spin.", "HSE06 with spin–orbit coupling isn't set up here for magnets.", "Spin–orbit coupling, which is left out, splits a partly filled f shell, and may change this gap markedly.", "Coordinates of k are in the reciprocal axes of the conventional cell.", "The remaining notes are on the crystal's structure and ground state.", "r²SCAN binds trivalent Yb too weakly, by about 0.6 eV for each Yb atom beyond its usual error, and divalent YbCl₂ by 0.4, in our tests against measurement. It also puts Yb's filled 4f levels too high, which narrows the gap of a compound of divalent Yb or closes it.", "r²SCAN can choose the wrong magnetic order, or give one to a crystal that really has none."], "caution": "The crystal's structure or ground state is in some doubt; see the notes after the results.", "structure": {"cell": {"a": 9.685, "b": 3.311, "c": 11.54}, "sites": [["Ca", "4c", 0.2458, 0.25, 0.1474], ["Yb", "4c", 0.082, 0.25, 0.3878], ["Yb", "4c", 0.0749, 0.25, 0.8886], ["O", "4c", 0.0753, 0.25, 0.5815], ["O", "4c", 0.2835, 0.25, 0.816], ["O", "4c", 0.3648, 0.25, 0.518], ["O", "4c", 0.5011, 0.25, 0.2891]], "relaxed_in": "r²SCAN", "starting_structure": "a measured one from the Crystallography Open Database"}, "values": {"band_gap_eV": 4.57, "gap_type": "indirect", "valence_top_at": "Γ", "conduction_bottom_at": "zone-boundary point k = (0, 0.5, 0.5)", "least_direct_gap_eV": 4.67, "least_direct_gap_at": "Γ", "band_gap_with_spin_orbit_eV": null}, "ground_state": {"method": "r²SCAN", "program": "dft", "energy_above_hull_meV_per_atom": 40, "band_gap_eV": 0.49, "band_gap_with_spin_orbit_eV": 0.31, "magnetic_order": "ferromagnetic", "kind_of_order_is_decided_in_this_method": false}, "notes_on_the_results": {"notes": ["Both edges belong to the minority spin.", "The remaining notes are on the crystal's structure and ground state.", "The magnetic order is undecided, since the lowest states are too close to rank with confidence.", "The ground state's band edges weren't searched for again with spin–orbit coupling, so its gap with that may be too wide."]}, "run_times": {"this_property": ["HSE06 single point with band energies (28 atoms, 24 k-points, bands at 5 k-points, spin-polarised): 29 min on 16 vCPUs (AMD EPYC)."]}}